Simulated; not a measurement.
{"formula": "SrLa2Au2", "space_group": "P4/mbm", "property": "relaxed structure and formation energy", "method": {"name": "r²SCAN", "program": "our DFT code", "known_error": "On alloys and other crystals with few anions or none in our tests, it missed measured formation enthalpies by 0.05 eV per atom and volumes by 1.5% on average. Its competing phases and elements may have used any of our builds. Put on one zero, their energies agreed within 0.13 meV per atom in nine of ten, but about one magnetic run in fifty ended in another state."}, "notes": ["A learned potential took the relaxation's first steps, and DFT finished it. No distortion of lower symmetry was looked for, except any that an order of spins or orbitals brings, so the crystal may be unstable against one.", "The values with spin–orbit coupling rest on a further run, with no atom moved. All the others leave it out. In our tests on six compounds, our DFT code and VASP differed by 0.01 eV per atom on average in the coupling's effect on the formation energy.", "The hull is built from a list of measured and predicted phases of these elements, in the same method. Most of those were relaxed by a learned potential and then loosely by DFT, which in a few left the potential's cell as it was.", "In our tests the cohesive energies of 22 transition metals missed by 0.4 eV per atom on average, and a compound carries its elements' errors in proportion.", "The states at the Fermi level are averaged over about 0.1 eV.", "The formation energy is relative to fcc Sr (ferromagnetic in r²SCAN, unlike the real metal; the moments lower that metal by about 8 meV per Sr atom), double hcp La and fcc Au.", "Our list of phases has no other structure of this formula, so none was compared."], "caution": "Some of these results are doubtful; see the notes after them.", "values": {"formation_energy_eV_per_atom": -0.671, "energy_above_hull_meV_per_atom": 56, "cohesive_energy_eV_per_atom": 3.97, "band_gap_eV": 0.0, "states_at_fermi_level_per_eV_per_atom": 1.21, "unenhanced_sommerfeld_coefficient_mJ_per_K2_per_mol_of_atoms": 2.86, "density_g_per_cm3": 8.36, "volume_Å3_per_atom": 30.15, "magnetic_order": "none", "formation_energy_with_spin_orbit_eV_per_atom": -0.697, "band_gap_with_spin_orbit_eV": 0.0, "states_at_fermi_level_with_spin_orbit_per_eV_per_atom": 1.14, "dimensions_of_bonding": 3, "is_polar": false, "nearest_neighbours_Å": {"La–Au": 3.22, "Sr–Au": 3.37}, "neighbours": {"Sr": "4 Au at 3.37 Å, 8 La at 3.83 Å and 2 Sr at 4.05 Å", "La": "6 Au (4 at 3.22 and 2 at 3.27 Å), 1 La at 3.83 Å and 4 Sr at 3.83 Å", "Au": "6 La (4 at 3.22 and 2 at 3.27 Å), 1 Au at 3.23 Å and 2 Sr at 3.37 Å"}, "lowest_mixture_of_other_formulas": [{"formula": "LaAu", "space_group": "Cmcm", "share_of_atoms": 0.457, "formation_energy_eV_per_atom": -0.9, "structure_is_from": "the Materials Project"}, {"formula": "Sr7Au3", "space_group": "P6_3mc", "share_of_atoms": 0.286, "formation_energy_eV_per_atom": -0.537, "structure_is_from": "the Materials Project"}, {"formula": "La2Au", "space_group": "Pnma", "share_of_atoms": 0.257, "formation_energy_eV_per_atom": -0.632, "structure_is_from": "the Materials Project"}], "energy_above_that_mixture_meV_per_atom": 56}, "structure": {"cell": {"a": 8.627, "c": 4.051}, "sites": [["Sr", "2a", 0, 0, 0], ["La", "4h", 0.1569, 0.6569, 0.5], ["Au", "4g", 0.3677, 0.8677, 0]], "relaxed_in": "r²SCAN", "before_relaxation": {"source": "a calculated one from the Alexandria database", "space_group": "P4/mbm", "cell": {"a": 8.676, "c": 4.04}, "sites": [["Sr", "2a", 0, 0, 0], ["La", "4h", 0.1571, 0.6571, 0.5], ["Au", "4g", 0.3678, 0.8678, 0]]}}, "notes_on_the_results": {"notes": ["In a separate calculation of its elastic constants at 0 K, a strain lowered the structure's energy, so it came out mechanically unstable. These values are for it undistorted.", "Weak moments appear on a coarse mesh of k-points, but not on the finest."]}, "run_times": {"relaxation_and_ground_state": ["The learned potential PET-MAD, first guess at the structure, which DFT may not use (10 atoms): 14 s on 4 vCPUs (AMD EPYC).", "Our DFT code, r²SCAN single point, 6 runs (10 atoms): from 9 s (108 k-points, light settings) to 52 s (108 k-points, spin-polarised, light settings) on 4 vCPUs (AMD EPYC), summing to 2.5 min.", "Our DFT code, r²SCAN single point, 4 runs (spin-polarised): from 19 s to 35 s (both of those: 20 atoms, 54 k-points, light settings) on 16 vCPUs (AMD EPYC), summing to 1.8 min.", "Our DFT code, r²SCAN relaxation, 2 runs (10 atoms, 160 k-points, spin-polarised, 5 steps): 27 s each on 16 vCPUs (AMD EPYC).", "Our DFT code, r²SCAN single point with band energies (10 atoms, 160 k-points, bands at 103 k-points): 16 s on 16 vCPUs (AMD EPYC).", "Our DFT code, r²SCAN single point with density of states (10 atoms, 64 k-points, 512-point k-mesh for the density of states): 23 s on 4 vCPUs (AMD EPYC).", "Our DFT code, r²SCAN+SOC single point with density of states (10 atoms, 64 k-points, 512-point k-mesh for the density of states): 34 s on 16 vCPUs (AMD EPYC).", "Together these used 70 vCPU-minutes."]}}